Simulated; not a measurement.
{"material": "Ccce AuSn₄(010) on P6₃/mmc PdTe(10-11)", "family": "joints between two conductors", "design": {"substrate": "PdTe", "film": "AuSn4", "fit": 1}, "method": "One abrupt interface between two stoichiometric slabs in vacuum, at 0 K, with the film strained to the substrate. Indices are on the axes of each space group's standard setting. Each crystal was relaxed beforehand in r²SCAN+rVV10 in VASP. The learned potential PET-MAD ranked its faces and endings, and with D3 chose the arrangement, and but for magnetic metals and some other magnets set the film's thinning and inner displacements and each slab's far face, which DFT holds as they are. r²SCAN+rVV10 in our DFT code (PAW, 480 eV, dipole correction) relaxed up to 6 Å on each side of the interface, and the same atoms of each slab alone, for up to three pairs of endings. The values are those of the pair with the highest work of separation less the cost of its two cuts, which is the potential's less what the bare slabs gain in DFT.", "check_against_measurements": {"summary": "The works were compared with published values for 30 pairs. The 6 pairs of solid elements, whose values rest on estimated surface energies, were 0.27 J/m² off (root mean square), but the 24 of a metal on a carbide, nitride or boride, mostly measured as liquid drops and then raised by 28% (the median by which the solid metals' calculated surface energies exceed their liquids' measured surface tensions), were 1.3 J/m² too high on average, and their differences hardly beat predicting none (1.15 against 1.26 J/m²). The work functions of 41 faces, nearly all of elements, were 0.31 eV off, and 0.11 eV too low on average. Works between other compounds, and the distance, are unchecked. About a fifth of the library was added after this comparison: most of its magnets, ordered alloys and semimetals, every crystal of over 24 atoms, and those with Pr, Nd or a noble gas.", "properties": {"work of separation": {"bar": "missed, with an error in a change of 1.18 J/m², against a bar of 0.45 and 1.44 for predicting no change", "least_change_taken_as_resolved": "1.45 J/m²"}, "contact potential": {"bar": "missed, with an error in a change of 0.41 eV, against a bar of 0.30 and 0.82 for predicting no change", "least_change_taken_as_resolved": "0.45 eV"}}}, "warnings": ["Nothing tests how far the two crystals would react in time, or whether this interface could be grown. Other faces, endings or oxygen contents can give very different values."], "caution": "Some of these results are doubtful; see the notes after them.", "substrate": {"formula": "PdTe", "space_group": "P6_3/mmc", "lattice_lengths_A": [4.17, 4.17, 5.708], "face": "(10-11)", "cells_in_the_ending": 1, "outer_planes_before_relaxing": "Pd, PdTe at 1.4 Å, Te at 1.8 Å", "on_the_relaxed_bare_face": "each element's outermost atom lies at a depth of 0.0 Å for Te and 1.0 Å for Pd", "bare_work_function_eV": 4.99}, "film": {"formula": "AuSn4", "space_group": "Ccce", "lattice_lengths_A": [6.533, 11.803, 6.516], "face": "(010)", "cells_in_the_ending": 1, "outer_planes_before_relaxing": "Au, Sn₄ at 1.5 Å (the cut goes through a plane of Au₂, and leaves it partly filled, with Au)", "on_the_relaxed_bare_face": "each element's outermost atom lies at a depth of 0.0 Å for Au and 0.4 Å for Sn", "note": "The lattice lengths are the unstrained crystal's, and the bare levels the strained film's.", "bare_work_function_eV": 4.23}, "fit": "2 cells of AuSn₄(010) on 3 of PdTe(10-11), with [10-1] along [1-10-1], in 84.5 Å² and 88 atoms; the film is strained by +3.4% and −4.0% in the plane and +1.1% along its normal", "values": {"work_of_separation_J_per_m2": 1.27, "shortest_distance_across_A": 2.7, "contact_potential_eV": -0.76}, "standard_errors": {}, "definitions": {"work_of_separation_J_per_m2": "The energy to part the interface into two relaxed slabs, with the film still strained.", "shortest_distance_across_A": "The shortest distance between an atom of the substrate and one of the film.", "contact_potential_eV": "The film's work function less the substrate's, on the bare faces that join."}, "search": ["the learned potential PET-MAD, with D3's dispersion, relaxed 32 placings of 2 pairs of endings, and has a work of separation of 1.38 J/m² for this one", "PdTe ends, before relaxing and in one cell of its face, in Pd, PdTe at 1.4 Å, Te at 1.8 Å", "AuSn₄ ends, before relaxing and in one cell of its face, in Au, Sn₄ at 1.5 Å (the cut goes through a plane of Au₂, and leaves it partly filled, with Au)"], "other_endings": ["in the same DFT with PdTe ending in PdTe, Te at 0.5 Å, Pd at 1.8 Å, which ranks 0.50 J/m² behind: contact potential −0.81 eV and work of separation 0.79 J/m², with a bare work function of 5.05 eV for PdTe and Sn–Pd nearest across (its joined cell's furthest atom, of Sn, moved 1.30 Å; less sure, for a rearranged joined cell)"], "bonding": "shortest distance across 2.70 Å (Sn–Pd, the film's atom first); contacts within 1.17 times their covalent radii and 0.7 Å of both atoms' shortest: Sn–Pd 15.4 per nm² at 2.70–3.19 Å, Au–Pd 4.7 per nm² at 2.88–3.10 Å, Au–Te 3.6 per nm² at 2.88–3.17 Å", "structure": {"cell_A": [[-6.255, -6.755, 0.0], [6.255, -6.755, 0.0], [0.0, 0.0, 35.84]], "symbols": "Te Pd Te Pd Te Pd Te Pd Te Pd Te Pd Te Pd Te Pd Te Pd Te Pd Te Pd Te Pd Te Pd Te Pd Te Pd Te Pd Te Pd Te Pd Te Pd Te Pd Te Pd Te Pd Te Pd Te Pd Au Sn Sn Sn Sn Sn Sn Sn Sn Au Au Sn Sn Sn Sn Sn Sn Sn Sn Au Au Sn Sn Sn Sn Sn Sn Sn Sn Au Au Sn Sn Sn Sn Sn Sn Sn Sn Au", "substrate_atoms": 48, "positions_from_the_learned_potential_A": [[-0.0, -4.87, 6.91], [-2.09, -3.12, 7.38], [-0.0, -1.44, 7.41], [-2.09, -5.69, 8.65], [-2.08, -3.29, 10.07], [-0.0, -1.43, 10.17], [-0.0, -6.31, 10.41], [0.0, -3.86, 11.74], [0.01, -1.32, 12.96], [0.0, -6.28, 13.24], [-2.08, -4.45, 13.5], [4.17, -8.75, 14.73], [0.05, -6.27, 16.04], [-2.0, -4.42, 16.45], [0.06, -2.56, 16.48], [-1.91, -6.94, 17.86], [4.17, -4.87, 6.91], [2.08, -3.12, 7.38], [-2.09, -8.19, 7.41], [2.08, -5.69, 8.65], [2.09, -3.29, 10.07], [-2.09, -8.19, 10.17], [4.17, -6.31, 10.41], [-2.08, -10.62, 11.74], [-2.09, -8.08, 12.95], [4.17, -6.27, 13.27], [2.09, -4.43, 13.49], [-4.14, -8.7, 14.73], [4.17, -6.28, 16.11], [2.09, -4.44, 16.41], [-2.1, -9.38, 16.51], [2.1, -7.01, 17.95], [-4.17, -4.87, 6.91], [-0.0, -9.88, 7.38], [2.08, -8.19, 7.41], [-0.01, -12.45, 8.65], [0.0, -10.04, 10.07], [2.08, -8.19, 10.17], [-4.17, -6.31, 10.41], [2.08, -10.62, 11.74], [2.1, -8.09, 12.95], [-4.16, -6.26, 13.28], [0.0, -11.21, 13.51], [-0.03, -8.75, 14.7], [-4.14, -6.22, 16.16], [-0.03, -11.2, 16.48], [2.06, -9.38, 16.48], [6.07, -6.9, 18.14], [-5.14, -6.36, 28.93], [-0.61, -11.19, 28.44], [-3.4, -8.28, 28.46], [-0.57, -8.33, 28.5], [2.81, -4.38, 28.51], [0.11, -11.97, 25.64], [-4.13, -7.51, 25.65], [-1.0, -8.6, 25.6], [3.22, -4.12, 25.61], [1.11, -2.99, 24.07], [-2.01, -6.36, 24.07], [0.14, -7.47, 22.48], [2.18, -5.16, 22.36], [-0.91, -10.99, 22.4], [-2.97, -8.67, 22.29], [0.06, -7.85, 19.53], [1.9, -4.53, 19.13], [-0.58, -11.13, 19.18], [-4.01, -6.6, 19.5], [-2.58, -9.16, 19.53], [1.12, -6.36, 28.93], [-0.61, -4.44, 28.44], [2.85, -8.28, 28.46], [-0.57, -1.58, 28.5], [-3.44, -4.38, 28.51], [0.11, -5.21, 25.64], [2.12, -7.51, 25.65], [-1.0, -1.84, 25.6], [-3.03, -4.12, 25.61], [1.11, -9.74, 24.07], [4.24, -6.36, 24.07], [0.13, -0.75, 22.63], [-4.09, -5.32, 22.49], [-0.97, -4.21, 22.41], [3.23, -8.59, 22.5], [0.26, -2.06, 20.01], [2.1, -10.22, 20.11], [-1.17, -4.87, 19.38], [3.87, -6.81, 20.02], [-2.17, -2.4, 18.59]], "relaxed_positions_A": [[-0.0, -4.87, 6.91], [-2.09, -3.12, 7.38], [-0.0, -1.44, 7.41], [-2.09, -5.69, 8.65], [-2.08, -3.29, 10.07], [-0.0, -1.43, 10.17], [-0.0, -6.31, 10.41], [0.0, -3.86, 11.74], [0.01, -1.3, 12.96], [-0.0, -6.28, 13.26], [-2.08, -4.43, 13.51], [4.17, -8.72, 14.71], [0.05, -6.26, 16.06], [-1.98, -4.35, 16.42], [0.07, -2.52, 16.5], [-1.89, -6.9, 17.87], [4.17, -4.87, 6.91], [2.08, -3.12, 7.38], [-2.09, -8.19, 7.41], [2.08, -5.69, 8.65], [2.09, -3.29, 10.07], [-2.09, -8.19, 10.17], [4.17, -6.31, 10.41], [-2.08, -10.62, 11.74], [-2.1, -8.06, 12.97], [4.16, -6.26, 13.25], [2.08, -4.43, 13.47], [-4.15, -8.69, 14.74], [4.18, -6.23, 16.08], [2.06, -4.41, 16.37], [-2.11, -9.36, 16.52], [2.12, -6.95, 17.94], [-4.17, -4.87, 6.91], [-0.0, -9.88, 7.38], [2.08, -8.19, 7.41], [-0.01, -12.45, 8.65], [0.0, -10.04, 10.07], [2.08, -8.19, 10.17], [-4.17, -6.31, 10.41], [2.08, -10.62, 11.74], [2.09, -8.08, 12.96], [-4.15, -6.26, 13.28], [0.01, -11.2, 13.49], [-0.03, -8.77, 14.72], [-4.14, -6.17, 16.2], [-0.01, -11.15, 16.5], [2.09, -9.37, 16.5], [6.03, -6.84, 18.13], [-5.11, -6.36, 29.17], [-0.59, -11.19, 28.68], [-3.38, -8.28, 28.69], [-0.55, -8.34, 28.73], [2.84, -4.38, 28.74], [0.13, -11.97, 25.88], [-4.11, -7.51, 25.89], [-0.97, -8.6, 25.84], [3.25, -4.12, 25.84], [1.13, -2.99, 24.31], [-1.99, -6.36, 24.31], [0.08, -7.5, 22.57], [2.27, -5.22, 22.55], [-0.86, -11.03, 22.57], [-2.94, -8.7, 22.43], [0.08, -7.86, 19.54], [1.89, -4.41, 19.07], [-0.55, -11.04, 19.21], [-4.04, -6.56, 19.46], [-2.62, -9.06, 19.62], [1.14, -6.36, 29.17], [-0.59, -4.44, 28.68], [2.87, -8.28, 28.69], [-0.55, -1.58, 28.73], [-3.42, -4.38, 28.74], [0.13, -5.22, 25.88], [2.15, -7.51, 25.89], [-0.97, -1.84, 25.84], [-3.01, -4.12, 25.84], [1.13, -9.74, 24.31], [4.26, -6.36, 24.31], [0.11, -0.77, 22.79], [-4.08, -5.33, 22.74], [-0.9, -4.26, 22.63], [3.17, -8.53, 22.66], [0.18, -1.97, 20.06], [2.14, -10.31, 20.31], [-1.17, -4.83, 19.47], [3.84, -6.68, 20.05], [-2.26, -2.38, 18.64]], "largest_force_eV_per_A": 0.066}, "notes_on_the_results": {"warnings": ["The joined cell has rearranged, moving an atom of Au in AuSn₄ by 1.6 Å, and another search could end elsewhere.", "Alone, the slab of PdTe has rearranged, moving an atom of Pd by 1.7 Å. Its bare levels are that slab's, and the work is measured against it."]}, "run_times": ["structure search with the learned potential PET-MAD and D3 (88 atoms): 340 s on 16 vCPUs (AMD EPYC).", "r²SCAN+rVV10 relaxation of a slab in our DFT code, 5 runs (40 to 88 atoms): 34 to 221 s each on 16 vCPUs (AMD EPYC).", "r²SCAN+rVV10 single point of a slab in our DFT code, 5 runs (40 to 88 atoms): 45 to 495 s each on 16 vCPUs (AMD EPYC)."]}